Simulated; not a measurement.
{"material": "amorphous Zn₄₉In₃₈Ge₁₃ oxide", "family": "amorphous oxide semiconductors", "design": {"base": "Zn", "second": "In", "second_percent": 38, "third": "Ge", "third_percent": 13, "fourth": null, "fourth_percent": 0}, "nominal_atomic_percent": {"Ge": 5.6, "In": 16.38, "O": 56.9, "Zn": 21.12}, "method": "One cell of this glass, which learned potentials quenched from the melt and DFT then relaxed. One cell's values scatter about the glass's. Springs kept the hot anions from pairing. So fast a quench leaves more disorder than a real glass has, and the composition may really crystallise or unmix. VASP then calculated the cells in r²SCAN+rVV10 at one k-point, without spin. A cell counts as relaxed if no force is over 0.15 eV/Å. A learned potential proposes how the ions follow a strain or a field, and directions in which it slides are pinned. That can leave one cell's modulus a fifth too high. The moduli are Voigt's averages, an upper bound. Neighbours are counted within 1.32 times the cation's usual distance to its three nearest anions, and their means are over the cations. The mean bond length averages each kind of bond's median. The formation energy is from the elements' crystals and molecules, whose runs had their own cutoff and k-meshes, with no correction. The electrons' responses are plain r²SCAN's. ε∞ is from our DFT code, by perturbation theory on a 3×3×3 mesh, with the cells as VASP had relaxed them. The ions' part of κ is VASP's, with Born charges from a finite field at one k-point. The spectrum is VASP's, of independent electrons on a 3×3×3 mesh, with the empty bands raised by HSE06's shift. Tauc's line is fitted where α is 30,000 to 200,000 per cm, and no gap is given where it ends well below the cells' lowest transitions. The index is at 633 nm, from our DFT code's ε∞, with that spectrum's dispersion.", "check_against_measurements": {"summary": "Against measurements on dense films and bulk glasses of oxides and oxynitrides, this method's mean error, and its root-mean-square error in a change, were: density 1% low and 5% (45 cases); Young's modulus 18% low and 21% (29 cases); index 1% high and 3% (34 cases); dielectric constant κ 3% low and 37% (76 cases); Tauc gap 13% low and 23% (31 cases, and 1 with no value). Over amorphous materials of all sorts, they were 1% high and 2% for 50 bond lengths, and 1% high and 13% for 53 coordination numbers. No formation energy or thermal conductivity was compared. Those cases had ε∞ from VASP's finite field at one k-point, so the index and κ with our DFT code's ε∞ haven't been compared with measurements.", "properties": {"density": {"bar": "met", "least_change_taken_as_resolved": "12%"}, "Young's modulus": {"bar": "missed, with an error in a change of 21% (23% among films), against a bar of 11% and 64% for predicting no change", "least_change_taken_as_resolved": "26%"}, "refractive index": {"bar": "missed, with an error in a change of 4.1% among films, against a bar of 3.5% and 19% for predicting no change", "least_change_taken_as_resolved": "7%"}, "dielectric constant κ": {"bar": "missed, with an error in a change of 37% (45% among films), against a bar of 15% and 90% for predicting no change", "least_change_taken_as_resolved": "57%"}, "mean bond length": {"bar": "missed, with an error in a change of 2.7% among films, against a bar of 2% and 22% for predicting no change", "least_change_taken_as_resolved": "4%"}, "mean coordination number": {"bar": "missed, with an error in a change of 13% (15% among films), against a bar of 10% and 69% for predicting no change", "least_change_taken_as_resolved": "17%"}}}, "atoms_in_the_cell": {"Ge": 5, "In": 16, "O": 55, "Zn": 21}, "density_g_per_cm3": 5.947, "youngs_modulus_gpa": 90.739, "mean_coordination": 4.762, "mean_bond_length_angstrom": 2.042, "formation_energy_ev_per_atom": -1.666, "static_dielectric_constant": 13.458, "refractive_index": 2.112, "bulk_modulus_gpa": 93.044, "shear_modulus_gpa": 33.922, "electronic_dielectric_constant": 4.188, "hse06_gap_between_levels_at_gamma_ev": 2.194, "failures": [], "structure_from_the_learned_potential": {"cubic_cell_side_angstrom": 10.796, "positions_angstrom": {"Ge": [[2.912, 2.845, 7.819], [8.195, 2.124, 3.31], [8.199, 2.37, 7.522], [6.448, 3.183, 10.448], [10.527, 7.919, 3.7]], "In": [[8.436, 5.283, 5.091], [1.278, 7.666, 9.507], [2.677, 7.447, 3.87], [1.279, 4.111, 10.338], [6.985, 7.778, 10.302], [7.606, 7.605, 2.597], [3.103, 4.188, 3.119], [5.077, 9.504, 3.977], [6.756, 0.061, 1.056], [1.183, 0.441, 9.756], [4.155, 7.599, 0.857], [10.076, 9.764, 1.3], [6.318, 4.69, 2.368], [0.476, 2.561, 1.94], [6.338, 10.054, 6.996], [6.55, 5.426, 8.053]], "O": [[2.375, 3.364, 1.325], [9.591, 9.367, 3.358], [6.709, 6.164, 3.885], [7.532, 8.911, 8.497], [3.064, 0.553, 10.751], [10.513, 0.054, 8.337], [2.41, 5.47, 4.714], [9.284, 6.705, 3.69], [9.302, 1.907, 1.97], [1.755, 0.34, 5.577], [4.443, 9.879, 7.834], [3.205, 6.161, 2.24], [5.654, 3.922, 9.084], [0.861, 7.766, 2.366], [3.187, 8.541, 10.028], [5.178, 6.712, 9.27], [5.037, 3.915, 0.823], [4.264, 7.969, 5.109], [7.992, 3.838, 3.634], [7.656, 3.983, 0.715], [6.806, 9.584, 2.775], [7.668, 0.717, 7.563], [6.655, 1.594, 2.597], [0.883, 0.373, 2.174], [8.639, 8.135, 0.881], [4.989, 3.651, 3.888], [0.284, 2.174, 10.567], [0.889, 8.014, 4.996], [0.693, 9.386, 10.665], [3.078, 3.552, 9.406], [8.638, 0.06, 0.056], [8.025, 6.161, 9.429], [3.609, 1.125, 2.726], [10.377, 5.331, 5.987], [2.227, 6.062, 10.54], [1.829, 3.997, 7.01], [7.634, 6.514, 6.601], [6.085, 6.73, 1.277], [1.368, 2.964, 3.841], [6.899, 8.957, 5.345], [5.645, 9.344, 0.11], [5.075, 0.325, 5.273], [5.037, 5.456, 6.512], [9.885, 2.513, 7.018], [2.15, 1.281, 8.034], [7.313, 3.638, 6.628], [8.541, 1.147, 4.69], [2.374, 7.051, 7.596], [10.558, 4.991, 9.263], [10.722, 4.693, 1.22], [5.806, 1.542, 10.682], [4.219, 2.41, 6.766], [3.607, 8.947, 2.484], [10.545, 7.826, 8.122], [8.081, 2.785, 9.291]], "Zn": [[2.622, 10.418, 1.641], [8.081, 10.15, 4.363], [8.823, 10.305, 8.877], [0.913, 4.223, 5.159], [4.226, 5.063, 10.062], [3.454, 0.366, 6.506], [0.391, 0.898, 6.782], [5.931, 7.009, 5.499], [10.599, 4.204, 7.606], [1.911, 0.973, 3.848], [5.404, 3.647, 5.861], [9.155, 1.966, 10.709], [1.242, 6.093, 1.498], [8.754, 7.38, 7.964], [3.882, 2.139, 0.842], [9.16, 5.039, 10.643], [5.097, 1.663, 3.815], [3.127, 5.63, 6.546], [3.981, 7.928, 8.267], [0.611, 7.061, 6.631], [4.295, 10.243, 9.778]]}}, "structure_relaxed_by_dft": {"cubic_cell_side_angstrom": 10.753, "positions_angstrom": {"Ge": [[2.916, 2.814, 7.794], [8.165, 2.128, 3.296], [8.169, 2.362, 7.441], [6.427, 3.165, 10.365], [10.49, 7.917, 3.694]], "In": [[8.395, 5.263, 5.078], [1.265, 7.603, 9.482], [2.674, 7.403, 3.862], [1.29, 4.089, 10.315], [6.959, 7.753, 10.282], [7.555, 7.584, 2.618], [3.097, 4.162, 3.121], [5.027, 9.506, 3.923], [6.715, 0.076, 1.045], [1.167, 0.429, 9.704], [4.135, 7.538, 0.838], [10.024, 9.758, 1.292], [6.306, 4.663, 2.339], [0.484, 2.53, 1.941], [6.299, 10.003, 6.956], [6.516, 5.431, 8.031]], "O": [[2.378, 3.328, 1.336], [9.57, 9.38, 3.36], [6.665, 6.126, 3.881], [7.469, 8.873, 8.468], [3.042, 0.559, 10.691], [10.442, 0.096, 8.296], [2.393, 5.434, 4.707], [9.24, 6.706, 3.699], [9.281, 1.847, 1.973], [1.734, 0.298, 5.532], [4.412, 9.824, 7.796], [3.219, 6.115, 2.246], [5.616, 3.901, 9.005], [0.866, 7.743, 2.355], [3.156, 8.51, 9.998], [5.151, 6.693, 9.261], [5.032, 3.889, 0.801], [4.232, 7.983, 5.097], [8.003, 3.851, 3.581], [7.649, 3.936, 0.697], [6.78, 9.574, 2.765], [7.614, 0.717, 7.524], [6.623, 1.624, 2.565], [0.893, 0.355, 2.142], [8.604, 8.113, 0.903], [4.988, 3.646, 3.866], [0.28, 2.177, 10.518], [0.906, 7.993, 4.985], [0.674, 9.337, 10.616], [3.074, 3.489, 9.4], [8.589, 0.078, 0.046], [7.995, 6.139, 9.408], [3.643, 1.043, 2.709], [10.332, 5.312, 5.976], [2.263, 6.023, 10.526], [1.81, 3.972, 7.014], [7.606, 6.499, 6.584], [6.067, 6.684, 1.278], [1.373, 2.921, 3.842], [6.874, 8.906, 5.309], [5.608, 9.303, 0.129], [5.065, 0.329, 5.267], [5.004, 5.462, 6.499], [9.866, 2.533, 6.964], [2.161, 1.241, 7.986], [7.295, 3.647, 6.551], [8.462, 1.179, 4.715], [2.352, 6.999, 7.596], [10.562, 5.051, 9.261], [10.677, 4.664, 1.248], [5.776, 1.519, 10.588], [4.212, 2.411, 6.717], [3.588, 8.878, 2.457], [10.504, 7.83, 8.092], [8.048, 2.801, 9.211]], "Zn": [[2.611, 10.323, 1.586], [8.054, 10.121, 4.368], [8.768, 10.265, 8.84], [0.892, 4.178, 5.154], [4.193, 5.04, 10.019], [3.422, 0.325, 6.478], [0.385, 0.904, 6.728], [5.893, 7.003, 5.478], [10.542, 4.218, 7.62], [1.937, 0.925, 3.809], [5.39, 3.66, 5.831], [9.104, 1.986, 10.654], [1.243, 6.054, 1.527], [8.726, 7.36, 7.935], [3.881, 2.124, 0.806], [9.136, 5.047, 10.627], [5.09, 1.67, 3.819], [3.097, 5.575, 6.547], [3.96, 7.898, 8.232], [0.601, 7.028, 6.604], [4.282, 10.206, 9.734]]}}, "run_times": ["r²SCAN response to a field in our DFT code, 4 runs (95 to 100 atoms): 24 to 36 s each on one H100."]}